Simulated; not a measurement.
{"formula": "Sc2HfAl9", "space_group": "P4/mmm", "property": "Bader charges", "method": {"name": "r²SCAN, with Bader's analysis of the density", "program": "our DFT code", "known_error": "In our tests on over 100 crystals, our DFT code's and VASP's mean charges of an element differed by 0.01 e in the median, and by about 0.3 e at most, in perchlorates, where our DFT code's match a calculation with all the electrons."}, "notes": ["Sites are numbered by element in the order of the structure's list, and are given only where an element's atoms differ by 0.05 e or more.", "A Bader charge is not an oxidation state: in a salt it's usually smaller, and in an alloy it also counts how the atoms share the space.", "Our own script averages the atoms' charges, and gives any maximum of the density on a bond between two like atoms of a non-metal or metalloid to those atoms.", "Electrons between the atoms, as in an electride, count as an atom's unless the density has a maximum there.", "The values leave out spin–orbit coupling."], "structure": {"cell": {"a": 4.08, "c": 12.206}, "sites": [["Sc", "2g", 0, 0, 0.3325], ["Hf", "1a", 0, 0, 0], ["Al", "1c", 0.5, 0.5, 0], ["Al", "2e", 0, 0.5, 0.5], ["Al", "2h", 0.5, 0.5, 0.3329], ["Al", "4i", 0, 0.5, 0.1666]], "relaxed_in": "r²SCAN", "starting_structure": "a calculated one from the Alexandria database"}, "values": {"mean_charges_e": {"Sc": 1.25, "Hf": 0.72, "Al": -0.36}, "charges_of_unlike_sites_e": {"Al1": -0.27, "Al2": -0.41, "Al3": -0.4, "Al4": -0.33}, "mean_basin_volumes_Å3": {"Sc": 11.5, "Hf": 17.1, "Al": 18.1}}, "ground_state": {"method": "r²SCAN", "program": "our DFT code", "energy_above_hull_meV_per_atom": 4, "magnetic_order": "none"}, "run_times": {"this_property": ["Our DFT code, r²SCAN single point with Bader charges (12 atoms, 432 k-points): 30 s on 4 vCPUs (AMD EPYC)."]}}